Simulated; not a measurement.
{"formula": "LaNiO2", "space_group": "P4/mmm", "property": "magnetic ground state among collinear orders", "method": {"name": "r²SCAN+U (U = 2.4 eV on Ni)", "program": "dft", "known_error": "On oxides and halides with a U in our tests, it told rightly whether a magnet has a net moment or is an antiferromagnet in 158 of 184, missed measured ordered moments by 0.3 μB on average, and gave an order to 10 of 11 that really have none."}, "notes": ["The moments are spins alone, and a site's is that within a sphere whose radius is about 0.4 of its atom's shortest bond."], "caution": "Some of these results are doubtful; see the notes after them.", "values": {"magnetic_order": "antiferromagnetic", "kind_of_order_is_decided_in_this_method": true, "net_moment_μB_per_formula_unit": 0.0, "site_moments_μB": {"Ni": [1.07, -1.07]}, "list_of_orders": [{"order": "the ground state's order (spins opposed in none of the Ni–Ni pairs at 3.35 Å and all at 3.98 Å)", "energy_meV_per_magnetic_atom": -46}, {"order": "spins opposed in all of the Ni–Ni pairs at 3.35 Å and all at 3.98 Å", "energy_meV_per_magnetic_atom": -40}, {"order": "spins opposed in half of the Ni–Ni pairs at 3.35 Å and all at 3.98 Å", "energy_meV_per_magnetic_atom": -37}, {"order": "spins opposed in none of the Ni–Ni pairs at 3.35 Å and half at 3.98 Å", "energy_meV_per_magnetic_atom": -22}, {"order": "parallel spins", "energy_meV_per_magnetic_atom": 0}]}, "structure": {"cell": {"a": 3.984, "c": 3.339}, "sites": [["La", "1a", 0, 0, 0], ["Ni", "1d", 0.5, 0.5, 0.5], ["O", "2e", 0, 0.5, 0.5]], "relaxed_in": "r²SCAN+U (U = 2.4 eV on Ni)", "starting_structure": "a calculated one from the Materials Project"}, "measured": ["Measurements find no magnetic order, down to 0.24 K, by nuclear magnetic resonance, on a powder (though G-type and stripe-type order aren't wholly excluded; Zhao et al., arXiv:2104.11187, 2021)."], "ground_state": {"method": "r²SCAN+U", "program": "dft", "energy_above_hull_meV_per_atom": 230}, "notes_on_the_results": {"notes": ["By their coarse meshes of k-points, the list's energies can be several meV off.", "The lowest calculated mixture of competing phases rests on the fitted energy of Ni, with which that metal's compounds are usually off by 0.1 eV for each of its atoms, and seldom by over 0.3. Alloys and other metal-rich compounds of Ni are left out in r²SCAN+U, and one of them might lower the mixture.", "Spins are parallel out to 3.34 Å, and opposed in all of the Ni–Ni pairs at 3.98 Å and in all at 5.20 Å. The spins form alternating (110) layers, 2.8 Å apart. The pairs that O bridges at over 140° are Ni–O–Ni at 3.98 Å (180°), all opposed.", "This is the lowest state found from ten collinear starts. The list's distances and energies, per Ni, are from rougher runs with fewer k-points, on the structure relaxed from parallel spins. With the two compared states relaxed and with the full k-points, this state lies 50 meV per Ni below parallel spins. The list leaves out further states, from −21 up.", "The electrons with a U may settle in several states, and this is the lowest that a search found in this cell.", "The crystal comes out as a metal with its U, which suits insulators: a U favours moments, and an order of charges or orbitals that would open a gap can be missed."]}}